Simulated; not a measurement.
{"formula": "Bi2NiO6", "space_group": "Pnnm", "property": "electronic permittivity and Born charges", "method": {"name": "HSE06 perturbation theory, with the ions held, on the structure from r²SCAN+U (U = 2.4 eV on Ni), in its magnetic order and averaged over that order's domains", "program": "dft", "known_error": "In our tests of HSE06 on 15 magnetic insulators, beside four in which it gave no value or didn't finish, the electronic permittivity was typically 6% from the measured one, and no crystal's mean error was much over 10%, except in two compounds of Eu, whose values were 20 and 51% too high."}, "notes": ["The indices and the reflectance, at normal incidence, hold well below the gap and above the vibrations, and the polarisability is by Clausius and Mossotti's relation. A single permittivity is a mean over directions, and the single index and the reflectance follow from the mean electronic permittivity. The principal indices are listed lowest first, and the birefringence is their spread.", "Tensors have x along a and y in the plane of a and b, and a Born tensor is that of the atom at its site's listed position, with a row for each direction of the field. An element's sites are numbered in the structure's order.", "The structure's stability wasn't tested in HSE06.", "The values leave out spin–orbit coupling.", "The remaining notes are on the crystal's structure and ground state.", "In our tests on oxides of divalent Mn or Ni, the gap in r²SCAN with a U was mostly too narrow, by up to 1.8 eV.", "r²SCAN+U can choose the wrong magnetic order, or give one to a crystal that really has none."], "caution": "Some of these results are doubtful; see the notes after them.", "structure": {"cell": {"a": 4.893, "b": 5.418, "c": 8.948}, "sites": [["Bi", "4e", 0, 0, 0.1867], ["Ni", "2c", 0, 0.5, 0], ["O", "4g", 0.1968, 0.178, 0], ["O", "8h", 0.2313, 0.6646, 0.1632]], "relaxed_in": "r²SCAN+U (U = 2.4 eV on Ni)", "starting_structure": "a calculated one from the Alexandria database"}, "values": {"electronic_permittivity": 6.47, "refractive_index": 2.54, "principal_refractive_indices": [2.466, 2.542, 2.622], "birefringence": 0.157, "reflectance_below_the_gap": 0.19, "electronic_polarisability_Å3_per_formula_unit": 18.3, "electronic_permittivity_tensor": [[6.08, 0, 0], [0, 6.46, 0], [0, 0, 6.88]], "born_charges_e": [{"site": "Bi", "mean": 5.27, "tensor": [[4.92, -1.35, 0], [0.07, 5.81, 0], [0, 0, 5.1]]}, {"site": "Ni", "mean": 1.72, "tensor": [[1.61, 0.91, 0], [0.1, 1.47, 0], [0, 0, 2.08]]}, {"site": "O1", "mean": -1.93, "tensor": [[-1.22, 0.32, 0], [0.17, -1.85, 0], [0, 0, -2.72]]}, {"site": "O2", "mean": -2.1, "tensor": [[-2.25, 0.91, -0.64], [0.68, -2.35, 0.12], [-0.61, 0.31, -1.71]]}]}, "ground_state": {"method": "r²SCAN+U", "program": "dft", "energy_above_hull_meV_per_atom": 45, "magnetic_order": "antiferromagnetic"}, "notes_on_the_results": {"notes": ["Those differ slightly, which adds to the error of any difference between the runs, and can by itself fail a check.", "The field's first k-mesh was too coarse, so HSE06's response is from a finer one.", "Where the gap without exact exchange is narrow or closed, as it is here, HSE06's electronic permittivity can be far off. In our test on PbS, as HSE06 relaxed it, it was 24% too low.", "The remaining notes are on the crystal's structure and ground state.", "Another structure of this formula, one from the Materials Project in space group P4_2/mnm, lies 32 meV per atom below the crystal.", "The ground state's band edges weren't searched for again with spin–orbit coupling, so its gap with that may be too wide."]}, "run_times": {"this_property": ["HSE06 single point (36 atoms, 24 k-points, spin-polarised): 18 min on 16 vCPUs (AMD EPYC).", "HSE06 DFPT permittivity and Born charges with their ground state (36 atoms, 24 k-points, spin-polarised): 4.4 h on 32 vCPUs (Intel Xeon).", "PBEsol+U single point, 2 runs (36 atoms, 24 k-points, spin-polarised): 21 to 22 s each on 4 vCPUs (AMD EPYC).", "PBEsol+U single point (36 atoms, 90 k-points, spin-polarised): 33 s on 16 vCPUs (Intel Xeon).", "PBEsol+U search for the lowest filling of the orbitals (36 atoms, 8 k-points, spin-polarised, light settings): 29 s on 4 vCPUs (AMD EPYC).", "PBEsol+U single point with band energies, 2 runs (36 atoms, 90 k-points, spin-polarised): 44 s (bands at 11 k-points) and 1.8 min (bands at 69 k-points) on 16 vCPUs (Intel Xeon).", "HSE06 DFPT permittivity and Born charges with their ground state (36 atoms, 72 k-points, further k-points of its own for the field's response, spin-polarised): 2.1 h on 32 vCPUs (Intel Xeon).", "Together these used 213 vCPU-hours."]}}